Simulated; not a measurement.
{"formula": "Ti2Al0.25Sn0.75C", "space_group": "P6_3/mmc", "property": "random alloy", "of": {"alloy": "Ti2Al1-xSnxC", "x": 0.75}, "method": {"name": "r²SCAN on a special quasirandom cell of 64 atoms, at 0 K and without the entropy of mixing", "program": "The DFT code, and icet 4.0 for the arrangement", "known_error": "We have no test on such alloys, and in our tests on eight alloys of two metals, the mixing energy missed the measured or fitted one by 17 meV per atom on average, and by 48 in Cu–Au."}, "notes": ["Neither end member was found to have moments, and the cell was calculated without spin.", "The cell holds only 4 Al atoms, so it is a rough stand-in for a random alloy.", "The distances are means over each shared site's 12 nearest atoms.", "r²SCAN puts grey tin, the reference for Sn, about 0.1 eV per atom too far below white tin, the metal (against the real difference in Mehl et al., arXiv:2010.07168). So a metal's formation energy can be about 0.1 eV too high for each Sn atom, as our fit to measured intermetallics also finds, with a wide scatter. That changes its energy above the hull only where elemental Sn is a competing phase."], "structure": {"cell": {"a": 3.131, "c": 13.741}, "sites": [["Ti", "4f", "1/3", "2/3", 0.5817], [{"Al": 0.25, "Sn": 0.75}, "2c", "1/3", "2/3", 0.25], ["C", "2a", 0, 0, 0]], "relaxed_in": "r²SCAN", "starting_structure": "one between the relaxed Ti2AlC and Ti2SnC, both begun in the structure of Ti2AlC, which is a calculated one from the Materials Project"}, "values": {"mixing_energy_meV_per_atom": -15.7, "interaction_parameter_eV_per_shared_site": -0.336, "formation_energy_eV_per_atom": -0.814, "density_g_per_cm3": 5.79, "volume_Å3_per_atom": 14.59, "volume_above_vegards_law_percent": -0.3, "mean_nearest_neighbour_distances_Å": {"Ti–Al": 2.92, "Ti–Sn": 2.94, "Al–Al": 3.05, "Al–Sn": 3.1, "Sn–Sn": 3.16}}, "ground_state": {"method": "r²SCAN", "program": "dft", "energy_above_hull_meV_per_atom": 1}, "notes_on_the_results": {"notes": ["Among measured and predicted phases the hull is of Ti6AlSn2C3 (Cmcm) and Ti2SnC (P6_3/mmc), and lies 17 meV per atom below the end members in this structure, from which the mixing energy is taken.", "The mixing energy takes the end members on the cell's own k-points, and would be −15.2 meV per atom with them on their usual meshes. In our tests on small cells of metals, the k-points left errors of up to 4 meV per atom in the mixing energy.", "The structure is the supercell's average, in Ti2AlC's symmetry, and the atoms lie up to 0.13 Å from its sites. A learned potential took the relaxation's first steps, and DFT finished it.", "The formation energy is relative to ω-Ti (lower in r²SCAN than its usual form), grey Sn, fcc Al and graphite."]}, "run_times": {"this_property": ["r²SCAN single point, 5 runs (8 atoms): from 3 s (432 k-points, light settings) to 11 s (128 k-points, spin-polarised) on 4 vCPUs, summing to 36 s.", "r²SCAN relaxation (8 atoms, 432 k-points, 6 steps): 10 s on 4 vCPUs (Intel Xeon 6975P-C).", "r²SCAN single point with band energies (8 atoms, 507 k-points, bands at 164 k-points): 7 s on 4 vCPUs (AMD EPYC 9R45).", "The learned potential PET-MAD, first guess at the structure, which DFT may not use (8 atoms): 11 s on 4 vCPUs (AMD EPYC).", "r²SCAN single point, 5 runs (8 atoms): from 6 s (363 k-points, spin-polarised, light settings) to 20 s (1,024 k-points) on 4 vCPUs (Intel Xeon), summing to 60 s.", "r²SCAN single point, 3 runs: from 27 s (8 atoms, 864 k-points) to 6.8 min (64 atoms, 108 k-points) on 16 vCPUs (Intel Xeon), summing to 7.7 min.", "r²SCAN relaxation (8 atoms, 432 k-points, 6 steps): 23 s on 4 vCPUs (Intel Xeon).", "r²SCAN relaxation, 2 runs: 11 s (8 atoms, 1,024 k-points, 5 steps) and 4.5 min (64 atoms, 60 k-points, 4 steps) on 16 vCPUs (Intel Xeon).", "r²SCAN single point with band energies (8 atoms, 441 k-points, bands at 164 k-points): 21 s on 4 vCPUs (Intel Xeon).", "The learned potential PET-MAD, relaxations of the shaken end members, with the choice of their supercell (64 atoms): 36 s on 4 vCPUs (AMD EPYC).", "icet and the learned potential PET-MAD, search for a special quasirandom structure, and its relaxation to start DFT from (64 atoms): 27 s on 4 vCPUs (AMD EPYC).", "Together these used 3.6 vCPU-hours.", "Its runs, timed or not, include those on its pure end members."]}}